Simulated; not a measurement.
{"material": "amorphous SiO₂/largely crystalline HfO₂ with an oxide layer of 75% Ba and 25% Po", "family": "dipole layers between amorphous silica and largely crystalline hafnia", "design": {"dopant": "Ba", "codopant": "Po", "share": 25}, "added_cations_1e14_per_cm2": {"Ba": 5.44, "Po": 1.81}, "method": "Learned potentials made this structure. NEP89 quenched the two films, and PET-MAD relaxed them, and then, with every mass set to 25 u, melted the middle of the stack at 5000 K, held it at 3200 K for 4.5 ps, cooled it to 1400 K in 9 ps and then to 100 K, and relaxed it. r²SCAN at 500 eV (PAW, Γ point, dipole correction) then relaxed it for up to 12 steps, towards 0.12 eV/Å. Atoms tagged 0 stayed where the potentials put them, and those tagged 2 moved as one body. The undoped stacks' and crystalline oxides' values were calculated beforehand in the DFT code, with the same PAW files. A threshold shift is the vacuum step of a blank, which is the same stack with a layer of HfO₂, less this stack's.", "check_against_measurements": "This method missed its check: for six elements, differences between mean shifts were 0.32 V off, where 0.25 was allowed and predicting no change gives 0.44. That supports a large change's direction, and not its size. The other quantities are unchecked. No measured shift was compared for Ba. No measured shift was compared for Po.", "limits": "There is no silicon channel, gate metal or fixed charge, and the layer was put at the interface by hand. The potentials have no explicit long-range electrostatics. PET-MAD's energies favour large dipoles more than r²SCAN's do, so it probably exaggerates differences between layers. The slab's free faces can set its gap. The melt's height is fixed by an assumed volume for each oxide, which the added thickness mostly repeats.", "note": "This is one small glass. Its step scatters from glass to glass by 0.6 to 1.2 V, depending on the layer, so only the mean of many is a prediction. A state's shares are as the DFT code divides it among the atoms, and another division would give other shares.", "zero_of_the_shifts": "The blank only adds HfO₂ to HfO₂, which should shift nothing, yet its vacuum step lies 0.26 ± 0.05 V from that of the stack with no layer, for an unknown cause. So the zero of these shifts is unsure by about that much, and those from the blank were mostly more negative than the measured ones.", "threshold_shift_of_all_cells_V": {"mean": -1.208, "standard_error": 0.083, "cells": 128, "mean_from_the_stack_with_no_layer": -0.944}, "r2SCAN": {"vacuum_step_hafnia_less_silica_eV": 0.872, "slab_gap_eV": 2.444, "highest_filled_state_shares": {"O": 0.95, "Si": 0.0, "Hf": 0.05, "Po": 0.01, "Ba": 0.0}, "lowest_empty_state_shares": {"O": 0.49, "Si": 0.04, "Hf": 0.0, "Po": 0.47, "Ba": 0.01}, "threshold_shift_V": -3.257, "largest_force_left_eV_per_angstrom": 0.113, "dopants": {"Ba": {"effective_coordination_number": 5.63, "oxygen_bond_angstrom": 2.724, "share_of_its_oxygens_on_Si": 0.44, "share_of_its_oxygens_on_Hf": 0.56}, "Po": {"effective_coordination_number": 3.55, "oxygen_bond_angstrom": 2.077, "share_of_its_oxygens_on_Si": 0.38, "share_of_its_oxygens_on_Hf": 0.5}}, "Si_O_Si_bridges": 42, "oxygens_on_one_Si": 12, "O_O_bonds": 0}, "structure_from_the_learned_potentials": {"cell_angstrom": [10.5, 10.5, 30.0], "elements": "O Si Si Si O O O Si O O O Si Si O Si O Si Si Si O Si O O Si O O O Si Si O O O O O Si O O Si O O Si O O O O Si O O Si O O O O Si O Si O O O Si Si O O Si O O O O O O O O Hf O O Hf O O O O Hf O O Hf Hf O Hf O O O Hf O Hf O O O O O Hf O Hf O O O Hf O O Hf O O Hf Hf O O Hf O O O O Hf Hf O O O O Hf O Hf O O Hf O O O Hf O O O Hf O Hf O O Hf Po Po O O O O O Ba O O Ba Ba O Ba Ba O Ba O", "tags": "111000111110010001101110010110011100010110000011001010110000011100100001212122111212211222111112212121112212111121222211221111222212112222221121111111111111111111", "positions_angstrom": [[3.384, 3.347, 12.385], [3.914, 4.568, 11.433], [6.342, 7.457, 9.246], [1.159, 3.825, 6.065], [6.919, 7.622, 6.081], [6.469, 1.469, 6.302], [10.015, 4.152, 10.017], [8.739, 3.578, 10.897], [7.267, 4.928, 15.081], [7.661, 0.497, 11.202], [3.096, 10.281, 16.182], [8.874, 3.632, 6.39], [10.361, 4.846, 8.566], [4.447, 1.473, 17.913], [3.841, 4.795, 5.869], [1.033, 4.197, 7.652], [7.846, 0.888, 6.98], [7.098, 1.282, 9.895], [4.712, 10.025, 9.955], [4.77, 3.497, 5.47], [6.777, 5.703, 11.846], [10.068, 0.826, 10.291], [9.732, 10.362, 12.792], [8.081, 8.376, 6.964], [1.217, 0.791, 8.302], [5.449, 4.783, 11.962], [1.856, 8.238, 7.483], [3.808, 0.0, 17.621], [0.614, 10.399, 9.509], [8.982, 2.022, 6.684], [10.392, 9.069, 8.934], [3.007, 5.888, 11.536], [5.534, 8.644, 9.951], [6.904, 6.706, 13.085], [2.26, 1.358, 7.199], [3.602, 4.779, 7.468], [3.718, 9.927, 8.692], [7.235, 6.521, 14.786], [2.317, 4.683, 5.276], [7.546, 2.854, 10.048], [2.557, 9.721, 11.972], [7.567, 8.204, 8.524], [1.594, 2.268, 6.05], [10.159, 4.002, 5.439], [4.715, 6.122, 5.547], [6.066, 3.047, 6.353], [2.428, 8.272, 12.637], [5.526, 0.929, 9.827], [0.318, 7.854, 7.958], [0.245, 6.421, 8.732], [1.623, 9.836, 10.637], [8.157, 9.908, 6.423], [2.192, 0.448, 13.0], [4.162, 3.597, 8.41], [9.269, 2.46, 11.96], [2.401, 6.599, 12.953], [7.372, 3.883, 5.829], [3.384, 2.216, 8.011], [7.768, 0.681, 8.565], [3.17, 9.232, 7.316], [5.41, 7.195, 6.557], [3.99, 4.008, 9.93], [6.824, 6.481, 10.426], [9.185, 0.816, 11.695], [5.585, 6.609, 8.072], [2.811, 0.039, 6.423], [4.03, 10.07, 11.407], [9.612, 7.793, 6.837], [8.996, 4.578, 7.713], [4.389, 8.449, 6.625], [5.712, 3.369, 7.925], [0.846, 6.258, 13.137], [4.383, 0.112, 24.295], [3.366, 6.162, 14.134], [5.856, 0.113, 22.91], [3.039, 0.15, 20.677], [3.091, 8.87, 24.667], [8.376, 7.111, 22.716], [9.666, 10.441, 18.811], [6.937, 0.076, 19.186], [9.736, 1.956, 18.238], [8.379, 3.612, 22.717], [9.723, 8.859, 20.675], [4.384, 3.613, 24.298], [6.968, 5.365, 23.201], [4.403, 9.077, 20.766], [2.651, 3.531, 17.212], [5.851, 7.114, 22.908], [0.284, 1.862, 24.718], [0.284, 8.864, 24.72], [5.952, 1.962, 19.405], [7.37, 5.353, 20.933], [8.632, 3.72, 20.531], [7.142, 1.922, 21.118], [2.304, 5.425, 20.982], [3.13, 0.114, 22.709], [5.531, 8.861, 24.723], [1.837, 8.898, 20.979], [9.635, 3.612, 24.298], [7.477, 7.537, 18.872], [1.717, 5.367, 23.196], [1.962, 1.838, 21.113], [1.194, 1.779, 17.641], [2.11, 3.724, 19.161], [1.721, 1.864, 23.194], [0.6, 7.116, 22.905], [2.04, 7.215, 18.938], [6.971, 1.863, 23.203], [4.215, 4.615, 16.785], [9.398, 1.334, 16.395], [5.918, 8.678, 19.467], [8.661, 7.1, 20.504], [5.855, 3.614, 22.911], [9.934, 5.394, 20.74], [1.72, 8.865, 23.193], [0.604, 0.114, 22.904], [0.282, 5.364, 24.72], [5.529, 5.364, 24.724], [2.609, 2.435, 15.574], [3.326, 3.411, 20.657], [9.633, 7.113, 24.297], [8.382, 0.107, 22.717], [4.792, 6.94, 19.377], [10.05, 7.122, 18.8], [7.613, 2.961, 18.764], [8.518, 0.074, 20.56], [3.128, 3.615, 22.713], [9.638, 0.11, 24.297], [8.342, 5.365, 24.671], [8.344, 1.865, 24.672], [0.611, 8.855, 19.005], [3.088, 5.369, 24.667], [0.738, 2.977, 13.784], [9.875, 3.972, 18.683], [6.969, 8.863, 23.201], [3.124, 7.122, 22.711], [0.603, 3.615, 22.905], [3.092, 1.866, 24.666], [4.38, 7.115, 24.296], [5.532, 1.863, 24.723], [3.24, 7.292, 20.547], [0.608, 9.32, 16.969], [8.342, 8.862, 24.674], [0.808, 5.408, 19.148], [1.541, 2.29, 12.212], [1.153, 0.679, 15.889], [4.943, 9.349, 17.775], [4.969, 3.76, 19.608], [8.743, 7.172, 14.838], [9.57, 1.872, 20.399], [6.242, 7.305, 15.762], [10.102, 4.835, 15.148], [7.202, 8.804, 21.118], [1.344, 5.048, 17.081], [3.542, 7.264, 16.45], [8.348, 9.143, 16.696], [8.135, 4.793, 11.781], [9.546, 7.838, 12.464], [4.874, 3.727, 14.608], [4.444, 1.562, 20.72], [6.413, 5.292, 17.992], [2.612, 10.159, 18.748]]}, "structure_after_r2SCAN": {"cell_angstrom": [10.5, 10.5, 30.0], "elements": "O Si Si Si O O O Si O O O Si Si O Si O Si Si Si O Si O O Si O O O Si Si O O O O O Si O O Si O O Si O O O O Si O O Si O O O O Si O Si O O O Si Si O O Si O O O O O O O O Hf O O Hf O O O O Hf O O Hf Hf O Hf O O O Hf O Hf O O O O O Hf O Hf O O O Hf O O Hf O O Hf Hf O O Hf O O O O Hf Hf O O O O Hf O Hf O O Hf O O O Hf O O O Hf O Hf O O Hf Po Po O O O O O Ba O O Ba Ba O Ba Ba O Ba O", "tags": "111000111110010001101110010110011100010110000011001010110000011100100001212122111212211222111112212121112212111121222211221111222212112222221121111111111111111111", "positions_angstrom": [[3.444, 3.446, 12.454], [4.015, 4.608, 11.456], [6.349, 7.452, 9.252], [1.159, 3.825, 6.065], [6.919, 7.622, 6.081], [6.469, 1.469, 6.302], [10.064, 4.127, 9.998], [8.789, 3.569, 10.893], [7.71, 5.018, 15.105], [7.695, 0.522, 11.237], [3.71, 10.481, 16.216], [8.874, 3.632, 6.39], [10.361, 4.846, 8.566], [5.174, 1.603, 17.902], [3.841, 4.795, 5.869], [1.033, 4.197, 7.652], [7.846, 0.888, 6.98], [7.126, 1.275, 9.917], [4.719, 10.021, 9.956], [4.77, 3.497, 5.47], [6.888, 5.747, 11.866], [10.033, 0.86, 10.233], [9.855, 10.391, 12.75], [8.081, 8.376, 6.964], [1.217, 0.791, 8.302], [5.566, 4.805, 11.962], [1.856, 8.238, 7.483], [4.46, 0.16, 17.645], [0.596, 10.419, 9.507], [8.982, 2.022, 6.684], [10.392, 9.069, 8.934], [3.178, 5.976, 11.497], [5.537, 8.643, 9.935], [7.127, 6.728, 13.102], [2.26, 1.358, 7.199], [3.602, 4.779, 7.468], [3.718, 9.927, 8.692], [7.586, 6.601, 14.804], [2.317, 4.683, 5.276], [7.586, 2.845, 10.055], [2.553, 9.779, 11.97], [7.567, 8.204, 8.524], [1.594, 2.268, 6.05], [10.159, 4.002, 5.439], [4.715, 6.122, 5.547], [6.066, 3.047, 6.353], [2.33, 8.32, 12.593], [5.551, 0.918, 9.838], [0.318, 7.854, 7.958], [0.245, 6.421, 8.732], [1.619, 9.919, 10.638], [8.157, 9.908, 6.423], [2.278, 0.523, 12.996], [4.162, 3.597, 8.41], [9.339, 2.478, 11.97], [2.561, 6.65, 12.937], [7.372, 3.883, 5.829], [3.384, 2.216, 8.011], [7.768, 0.681, 8.565], [3.17, 9.232, 7.316], [5.41, 7.195, 6.557], [4.028, 3.99, 9.947], [6.859, 6.505, 10.43], [9.24, 0.836, 11.686], [5.585, 6.609, 8.072], [2.811, 0.039, 6.423], [4.036, 10.051, 11.399], [9.612, 7.793, 6.837], [8.996, 4.578, 7.713], [4.389, 8.449, 6.625], [5.712, 3.369, 7.925], [1.056, 6.118, 13.112], [5.054, 0.308, 24.342], [3.604, 6.389, 14.086], [6.526, 0.309, 22.957], [3.691, 0.349, 20.728], [3.761, 9.066, 24.714], [9.046, 7.307, 22.762], [10.319, 10.616, 18.884], [7.595, 0.233, 19.209], [10.296, 2.144, 18.315], [9.05, 3.808, 22.764], [10.372, 9.036, 20.752], [5.054, 3.809, 24.344], [7.638, 5.561, 23.248], [5.043, 9.269, 20.799], [3.149, 3.767, 17.174], [6.521, 7.31, 22.954], [0.955, 2.058, 24.765], [0.954, 9.06, 24.767], [6.608, 2.128, 19.433], [8.02, 5.543, 20.954], [9.287, 3.924, 20.596], [7.796, 2.096, 21.143], [2.942, 5.61, 21.021], [3.801, 0.31, 22.756], [6.202, 9.057, 24.77], [2.481, 9.099, 21.011], [10.306, 3.808, 24.345], [8.106, 7.709, 18.898], [2.388, 5.563, 23.243], [2.627, 2.048, 21.139], [1.778, 2.015, 17.681], [2.809, 3.961, 19.158], [2.391, 2.06, 23.241], [1.27, 7.312, 22.952], [2.688, 7.407, 18.994], [7.641, 2.059, 23.25], [4.768, 4.761, 16.737], [9.972, 1.414, 16.484], [6.547, 8.848, 19.518], [9.288, 7.282, 20.554], [6.526, 3.81, 22.958], [10.587, 5.581, 20.809], [2.39, 9.061, 23.24], [1.275, 0.31, 22.951], [0.952, 5.56, 24.767], [6.199, 5.56, 24.77], [3.125, 2.676, 15.52], [3.98, 3.601, 20.692], [10.304, 7.309, 24.344], [9.052, 0.303, 22.764], [5.444, 7.093, 19.478], [10.689, 7.311, 18.879], [8.286, 3.109, 18.758], [9.154, 0.249, 20.624], [3.799, 3.811, 22.76], [10.309, 0.306, 24.344], [9.012, 5.561, 24.718], [9.015, 2.061, 24.719], [1.244, 9.027, 19.126], [3.759, 5.565, 24.714], [0.827, 2.854, 14.059], [10.531, 4.161, 18.744], [7.639, 9.059, 23.248], [3.794, 7.318, 22.758], [1.273, 3.811, 22.952], [3.762, 2.062, 24.713], [5.051, 7.311, 24.343], [6.202, 2.059, 24.77], [3.887, 7.481, 20.608], [1.229, 9.459, 17.031], [9.012, 9.058, 24.72], [1.456, 5.602, 19.238], [1.62, 2.4, 12.424], [1.711, 0.791, 16.035], [5.556, 9.468, 17.81], [5.646, 3.926, 19.652], [9.077, 7.291, 14.79], [10.208, 2.062, 20.44], [6.599, 7.379, 15.771], [10.497, 4.984, 15.348], [7.851, 8.984, 21.15], [1.901, 5.31, 17.1], [4.009, 7.419, 16.469], [8.916, 9.353, 16.809], [8.218, 4.813, 11.732], [9.816, 7.823, 12.488], [5.341, 3.675, 14.631], [5.1, 1.734, 20.729], [6.951, 5.465, 18.048], [3.258, 10.387, 18.782]]}, "run_times": ["melt and quench of 2 cells with the learned potential PET-MAD, 64 runs (162 atoms): 1,970 to 12,846 s each on 4 vCPUs (AMD EPYC, Intel Xeon).", "r²SCAN relaxation, 128 runs (162 atoms): 371 to 2,532 s each on 16 vCPUs (AMD EPYC, Intel Xeon).", "HSE06 single point, 4 runs (162 atoms): 584 to 1,464 s each on 16 vCPUs (AMD EPYC, Intel Xeon)."]}